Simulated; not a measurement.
{"formula": "RuInSn2", "space_group": "Cmcm", "property": "plasma frequency and Fermi velocity", "method": {"name": "r²SCAN", "program": "The DFT code and BoltzTraP2 26.3.1", "known_error": "In our tests on 28 metals, its plasma frequencies missed the measured ones by 13% in the median and were mostly too high, most of all in the magnets Fe and FeSn, at 1.7 and 2.6 times the measured."}, "notes": ["BoltzTraP2 interpolated the bands from 535 irreducible k-points. The sums over the Fermi surface are at 300 K, without spin–orbit coupling. The plasma frequency is Drude's, unscreened. All electrons are taken to have one mean free path λ, which isn't calculated. Correlations that make electrons heavier are left out.", "The remaining notes are on the crystal's structure and ground state.", "r²SCAN puts grey tin, the reference for Sn, about 0.1 eV per atom too far below white tin, the metal (against the real difference in Mehl et al., arXiv:2010.07168). So a metal's formation energy can be about 0.1 eV too high for each Sn atom, as our fit to measured intermetallics also finds, with a wide scatter. That changes its energy above the hull only where elemental Sn is a competing phase."], "structure": {"cell": {"a": 4.039, "b": 9.761, "c": 8.522}, "sites": [["Ru", "4c", 0, 0.2194, 0.25], ["In", "4c", 0, 0.934, 0.25], ["Sn", "8f", 0, 0.3566, 0.5473]], "relaxed_in": "r²SCAN", "starting_structure": "a calculated one from the Alexandria database"}, "values": {"plasma_frequency_eV": 3.24, "rms_fermi_velocity_1e5_m_per_s": 4.44, "resistivity_times_mean_free_path_1e-16_ohm_m2": 22.0, "lowest_plasma_frequency_eV": 2.35, "highest_plasma_frequency_eV": 3.61, "resistivity_times_mean_free_path_along_best_axis_1e-16_ohm_m2": 16.9, "resistivity_times_mean_free_path_along_worst_axis_1e-16_ohm_m2": 40.1}, "ground_state": {"method": "r²SCAN", "program": "dft", "energy_above_hull_meV_per_atom": 74, "magnetic_order": "none"}, "notes_on_the_results": {"notes": ["The plasma frequency is 3.61 eV along c, 3.60 along a and 2.35 along b, with a root mean square of 3.24. On their own k-mesh, these sums have 0.43 states per eV and atom at the Fermi level.", "The resistivity times λ is 16.9 × 10⁻¹⁶ Ω m² along c, 19.1 along a and 40.1 along b, with a harmonic mean of 22.0."]}, "run_times": {"this_property": ["r²SCAN single point with band energies (8 atoms, 320 k-points, bands at 90 k-points): 14 s on 4 vCPUs (AMD EPYC).", "r²SCAN single point with band energies, 4 runs (8 atoms, 320 k-points): from 13 s (bands at 220 k-points) to 17 s (bands at 320 k-points) on 16 vCPUs (AMD EPYC), summing to 59 s.", "BoltzTraP2, band interpolation and Boltzmann transport, 3 runs (8 atoms, 5 bands): from 2 s (90 irreducible k-points) to 4 s (535 irreducible k-points) on 4 vCPUs (AMD EPYC), summing to 9 s.", "Together these used 17 vCPU-minutes."]}}